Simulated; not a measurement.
{"formula": "ZrSiS", "space_group": "P4/nmm", "property": "relaxed structure and ground state", "method": {"name": "r²SCAN+D4", "program": "dft", "in_general": "The crystal is relaxed with density functional theory in a plane-wave PAW code, using r²SCAN+D4, with spin. That is r²SCAN, a meta-GGA functional, with the D4 correction for dispersion forces. DFT starts from a learned potential's guess (PET-MAD or PET-OMat) where that lies near the starting structure, and from the starting structure too where the guess goes far. A few collinear magnetic orders are tried wherever a moment survives, and the relaxation keeps the starting symmetry unless such an order lowers it. All this is at 0 K, for perfectly ordered crystals, without zero-point energy, spin–orbit coupling or a Hubbard U. D4 adds an attraction between pairs of atoms, whose strength goes by their elements, their numbers of neighbours and their estimated charges, and a term for triples. For many elements the pairs' strength can change abruptly with the number of neighbours, which put steps of up to 40 meV per atom in the energies of their measured crystals as we scaled the cells. Such steps turned up with Be, Na, Mg, K, Ca, Cr, Mn, Fe, Co, Ni, Rb, Sr, Tc, Ru, Pd, In, Sn, Cs, Ba, Eu, Re, Os, Tl and Pb, though seldom with some of them. Smaller ones, of up to about 7 meV per atom, also turned up with some of the other elements, most often Mo and W."}, "values": {"volume_Å3_per_atom": 16.96, "density_g_per_cm3": 4.94, "formation_energy_eV_per_atom": -1.391, "band_gap_eV": 0.0, "magnetic_order": "none"}, "structure": {"origin_choice": 2, "cell": {"a": 3.541, "c": 8.113}, "sites": [["Zr", "2c", 0.25, 0.25, 0.2689], ["Si", "2a", 0.75, 0.25, 0], ["S", "2c", 0.25, 0.25, 0.6224]], "relaxed_in": "r²SCAN+D4", "starting_structure": "a measured one from the Crystallography Open Database", "before_relaxation": {"space_group": "P4/nmm", "origin_choice": 2, "cell": {"a": 3.55, "c": 8.07}, "sites": [["Zr", "2c", 0.25, 0.25, 0.271], ["Si", "2a", 0.75, 0.25, 0], ["S", "2c", 0.25, 0.25, 0.622]]}}, "measured": ["Measured at an unlisted temperature: a = 3.550 Å and c = 8.070 Å (Onken et al., Zeitschrift für anorganische und allgemeine Chemie 333, 267, 1964; COD 1538429). The relaxed volume is the same. In the measured cell, the relaxed fractional coordinates put every atom within 0.02 Å of its measured place."], "notes_on_the_results": {"notes": ["Relaxed ZrSiS: space group P4/nmm, 6 atoms in the primitive cell, 16.96 Å³ per atom, 4.94 g/cm³", "Neighbours: Zr has 5 S (4 at 2.65 and 1 at 2.87 Å), 4 Si at 2.81 Å and 4 Zr at 3.54 Å. Si has 4 Si at 2.50 Å and 4 Zr at 2.81 Å. S has 5 Zr (4 at 2.65 and 1 at 2.87 Å) [SZr₅ square pyramid].", "Formation energy: −1.391 eV per atom, from ω-Zr (space group P6/mmm; r²SCAN+D4 puts this form 13 meV per atom lower than hcp Zr), Si (space group Fd-3m) and orthorhombic S₈ (space group Fddd).", "Magnetism: no moments. No lower state came from starting with parallel spins.", "Band gap (r²SCAN+D4): none, as the valence and conduction bands overlap, by at least 0.40 eV. The density of states at the Fermi level, averaged over about 0.1 eV, is 0.12 per eV per atom."]}, "run_times": {"this_calculation": ["r²SCAN+D4 single point, 5 runs (6 atoms): from 3 s (294 k-points, light settings) to 26 s (294 k-points, spin-polarised, light settings) on 4 vCPUs (Intel Xeon), summing to 59 s.", "r²SCAN+D4 relaxation (6 atoms, 384 k-points, 6 steps): 28 s on 4 vCPUs (Intel Xeon).", "r²SCAN+D4 single point with band energies, 3 runs (6 atoms, 432 k-points): from 4 s (bands at 20 k-points) to 18 s (bands at 205 k-points) on 4 vCPUs (Intel Xeon), summing to 28 s.", "r²SCAN+D4 single point with band energies (6 atoms, 432 k-points, bands at 620 k-points): 6 s on 16 vCPUs (AMD EPYC).", "Together these used 9.3 vCPU-minutes."]}}